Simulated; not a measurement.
{"fragment": "BH3", "formula": "BH3", "covered_by": "(Cp)*, 4 in the cell, or 2.3 a nm²", "abbreviations": {"Cp": "cyclopentadienyl, C5H5"}, "face": "Mo(110)", "about": "Part of a network of reactions for the thermal atomic layer deposition of Mo on itself. The slab was cut from the crystal at rev-vdW-DF2's lattice (a = 3.149 Å), and is 6.7 Å thick, with its lowest 50% of atoms held. In rev-vdW-DF2's tests of this slab with Cl, CO and an adatom, a finer k-mesh than the energies' moved an energy of adsorption by up to 0.03 eV (1.5%), a wider cell (where the site was the same) by 0.02 eV (0.8%), and more held layers by 0.02 eV (0.9%), where the percentages are of those energies' mean size. ", "method": "Plane-wave PAW DFT in our DFT code. rev-vdW-DF2 made the structures and vibrations, from starts that learned potentials proposed, and r²SCAN+rVV10, optB88-vdW and RPBE are single points on those structures. optB88-vdW is close kin to rev-vdW-DF2, so their agreement shows little. RPBE has no dispersion, so it binds large fragments too weakly, to the slab and to each other. A star marks what is adsorbed. Energies are electronic, with no zero-point energy unless they say so. PET-MAD ran with D3 dispersion. The slab is Mo100, with its lowest 50 atoms held, in a cell of 1.75 nm² by 22.5 Å, with a dipole correction. Its k-mesh is 2×2 shifted for structures and 3×3 for energies, which are extrapolated from a Gaussian smearing of 0.2 eV. Each energy had a search for lower electronic states. rev-vdW-DF2's also tested for a magnet, and the other methods have spin only where it found one. In a bond or a structure the slab's atoms are marked (s) and the layer's (l), and z is from the slab's highest atom under the layer alone. Atoms count as bonded within 1.22 times the sum of their covalent radii plus 0.1 Å, and hollows of different stacking aren't told apart. Wavenumbers are with the slab held still, so by the reduced mass the stretch of a bond to one of its atoms is too low, by up to about half where that atom is much the lighter. The layer is held still too, so the stretch of a heavy atom's bond to one of its light atoms can be several times too low. The layer's copies are spectators, and whatever the equation names is added to them. Every structure has that same count, which stay whole on the slab but are arranged anew, and its energy is taken against the layer alone, as its own search arranged it, which needn't be the lowest way. What is added can squeeze the spectators into the rest of a small cell, which can cost more than on a wide face at this coverage. Only a metal atom that is added, bare or in a complex, may bond to spectators, and not if one of its ligands is their like. Any other bond to one counts as another species, and so as another step. Whether such a layer would form, or last at a process's temperature, isn't tested here.", "the_layer_alone_in_rev-vdW-DF2": {"copies_by_their_bonds": {"C to 1 Mo; C to 2 Mo (×4)": 4}}, "known_errors": ["Against 9 binding energies of H, O and small molecules on Ru, Rh and Ir, derived from measurements, the mean absolute error was 0.33 eV (29% of the mean size) in rev-vdW-DF2, 0.49 (43%) in r²SCAN+rVV10, 0.33 (29%) in optB88-vdW and 0.29 (25%) in RPBE. In rev-vdW-DF2, all of them were too strong. RPBE's error is mostly that of NH₃ and two alkanes, which it binds too weakly or not at all. In rev-vdW-DF2, 7 differences between them of over 0.2 eV (0.61 on average) were 25% off, and 100% had the right sign. So rev-vdW-DF2 missed our pass mark (0.2 eV and 25%, with differences under 50% off and 85% right in sign). Trends between faces are barely tested. No measured case had a halogen, a precursor or a large ligand, or was on Mo or a compound.", "That check is of clean faces. Among spectators only two values were checked, water's binding among O on Ru and CO's barrier to burning among O on Rh (with 0.44 of a layer, against the measured 0.5), and the mean absolute error was 0.18 eV (20% of the mean size) in rev-vdW-DF2, 0.33 (37%) in r²SCAN+rVV10, 0.18 (21%) in optB88-vdW and 0.27 (30%) in RPBE. These are too few for a pass.", "A lower arrangement may exist. A fragment that is no step's reactant has seldom had such a start.", "Of 161 random states and tops on covered faces, a search twice as long from another seed found one lower by over 0.1 eV for 29 (18%), by 1.12 eV at most, and only a higher one for 25. It found one for 1 of the 2 that had none.", "In 14 random cases with no spin in the narrower cells, VASP's r²SCAN+rVV10 gave the saddles' heights over their two ends within 0.008 eV of this program's on average (1.0% of their mean size), and 0.04 eV at worst."], "search": "The learned potential PET-MAD relaxed 73 starts, and then 32 changes to the lowest. Some were set aside, as it bonded to a spectator (2 starts). Another learned potential relaxed the lowest again. DFT relaxed 4 of the proposed structures.", "reaction": "BH3(g) → BH3*", "its_energy_eV": {"covered": {"rev-vdW-DF2": -3.16, "r²SCAN+rVV10": -3.39, "optB88-vdW": -3.03, "RPBE": -2.38, "range": "1.01 eV, 34% of their mean size (0.36 eV without RPBE)", "signs": "agree"}, "clean": {"rev-vdW-DF2": -2.97, "r²SCAN+rVV10": -3.18, "optB88-vdW": -2.81, "RPBE": -2.44}}, "rise_from_the_clean_face_eV": {"rev-vdW-DF2": -0.19, "r²SCAN+rVV10": -0.21, "optB88-vdW": -0.22, "RPBE": 0.06, "range": "0.28 eV, 165% of their mean size (0.03 eV without RPBE)", "signs": "differ, but only by RPBE's"}, "in_rev-vdW-DF2": {"bonded": "B to 3 Mo; H to 1 Mo (×3)", "bonded_on_the_clean_face": "B to 3 Mo; H to 1 Mo (×3)", "bonds_to_the_slab_Å": {"B1–Mo(s)": [2.31, 2.32, 2.32], "H2–Mo(s)": [1.99], "H3–Mo(s)": [2.07], "H4–Mo(s)": [2.08]}, "own_bonds_Å": {"B1–H2": 1.29, "B1–H3": 1.27, "B1–H4": 1.26}, "bader_charge_e": -0.78, "bader_charges_e": {"B1": 0.85, "H2": -0.53, "H3": -0.55, "H4": -0.55}, "work_function_eV": {"the_layer_alone": 3.47, "with_it": 3.63}, "wavenumbers_cm-1": "322 371 452 552 660 706 954 1011 1165 1884 2044 2084", "to_the_nearest_spectators_Å": ["H2–H(l) 2.40", "H4–H(l) 2.42", "H3–H(l) 2.45"], "structure_Å": "B1 0.00 0.00 1.48; H2 -1.01 0.72 1.84; H3 -0.16 -1.19 1.90; H4 1.07 0.52 1.91; Mo(s) -0.38 -1.65 -0.11; Mo(s) -1.38 0.97 -0.09; Mo(s) 1.44 0.89 -0.11; H(l) -2.58 -0.90 2.66; H(l) 1.68 2.78 2.50; H(l) 1.67 -2.71 2.47"}, "notes": ["Some of the clean face's values are from a cell of another width."], "run_times": ["a search for a fragment's layers with the learned potential PET-MAD (190 atoms): 2,971 s on 16 vCPUs (AMD EPYC).", "anneals by molecular dynamics, and relaxations with a learned potential, and not DFT (140 atoms): 164 s on one shared H100.", "relaxations with a learned potential, and not DFT, 2 runs (140 to 144 atoms): 1 to 2 s each on one shared H100.", "rev-vdW-DF2 relaxation of a slab in our DFT code, 8 runs (140 to 144 atoms): 162 to 463 s each on 16 vCPUs (AMD EPYC, Intel Xeon).", "rev-vdW-DF2 single point on a slab in our DFT code, with a search for lower electronic states, 4 runs (140 to 144 atoms): 57 to 832 s each on 16 vCPUs (AMD EPYC, Intel Xeon).", "a search for a fragment's poses with the learned potential PET-MAD (104 atoms): 94 s on 16 vCPUs (AMD EPYC).", "a search for a fragment's poses among spectators with the learned potential PET-MAD (144 atoms): 508 s on 16 vCPUs (Intel Xeon).", "r²SCAN+rVV10 single point on a slab in our DFT code, with a search for lower electronic states, 2 runs (140 to 144 atoms): 574 to 674 s each on 16 vCPUs (Intel Xeon).", "optB88-vdW single point on a slab in our DFT code, with a search for lower electronic states, 2 runs (140 to 144 atoms): 113 to 139 s each on 16 vCPUs (AMD EPYC).", "RPBE single point on a slab in our DFT code, with a search for lower electronic states, 2 runs (140 to 144 atoms): 93 to 103 s each on 16 vCPUs (AMD EPYC).", "rev-vdW-DF2 force constants of an adsorbate by finite differences in our DFT code (144 atoms): 728 s on 16 vCPUs (AMD EPYC)."]}